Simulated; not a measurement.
{"step": "(CH3)3CNH* → (CH3)3CN* + H*", "face": "ε-TaN(10-11)", "about": "Part of a network of reactions for the thermal atomic layer deposition of TaN on itself. The slab was cut from the crystal at rev-vdW-DF2's lattice (a = 5.210, c = 2.913 Å), and is 9.2 Å thick, with its lowest 58% of atoms held and N outermost. In rev-vdW-DF2 it had the lowest surface energy of 12 endings with the film's own formula, of 4 low-index faces that aren't polar, each in its smallest cell. In rev-vdW-DF2's tests of this slab with Cl, CO and an adatom, a finer k-mesh than the energies' moved an energy of adsorption by up to 0.02 eV (0.7%), a wider cell (where the site was the same) by 0.006 eV (0.3%), and more held layers by 0.03 eV (1.1%), where the percentages are of those energies' mean size. Vibrations are taken on a rigid slab, so by the reduced mass the stretch of a bond to one of its N, other than H's, can be a quarter or more too low. The film is taken to be this form of the crystal, though it may grow in another, or be amorphous.", "method": "Plane-wave PAW DFT in our DFT code. rev-vdW-DF2 made the structures and vibrations, from starts that learned potentials proposed, and r²SCAN+rVV10, optB88-vdW and RPBE are single points on those structures. optB88-vdW is close kin to rev-vdW-DF2, so their agreement shows little, and RPBE has no dispersion, so it binds large fragments too weakly. A star marks what is adsorbed. Each fragment is alone in its cell on a clean face, where a film that grows is crowded and rough. Energies are electronic, with no zero-point energy unless they say so. The slab is Ta48N48, with its lowest 56 atoms held, in a cell of 1.12 nm² by 27.5 Å, with a dipole correction. Its k-mesh is 2×2 shifted for structures and 3×3 shifted for energies, which are extrapolated from a Gaussian smearing of 0.2 eV. Each energy had a search for lower electronic states. rev-vdW-DF2's also tested for a magnet, and the other methods have spin only where it found one. Wavenumbers are with the slab held still, so by the reduced mass the stretch of a bond to one of its atoms is too low, by up to about half where that atom is much the lighter. Reactants and products are each at their lowest found, and apart, from runs that aren't among those timed here. Atoms count as bonded within 1.22 times the sum of their covalent radii plus 0.1 Å, and hollows of different stacking aren't told apart.", "search": "The learned potential PET-MAD began 18 scans and 40 guesses with the bonds half made, and refined the lowest, which it also tried at 24 other places. Another learned potential climbed from 32 copies of the lowest tops. DFT tried 4 of the lowest paths, and a lower one may exist. Moves between sites and conformers are taken to be faster than the step. One calculator jumped between all these structures, which is the likely cause of any warning on its trajectory's energy.", "known_errors": ["Against 15 barriers of small molecules on Ru, Rh, Ir and NiAl, derived from measurements (three are those of functionals that match molecular beams, one of them RPBE), the mean absolute error was 0.41 eV (46% of the mean size) in rev-vdW-DF2, 0.50 (55%) in r²SCAN+rVV10, 0.35 (39%) in optB88-vdW and 0.16 (18%) in RPBE. On average rev-vdW-DF2 put the 7 from the gas 0.56 eV (77%) too low, the 5 splittings on the surface 0.29 eV (31%) too low and the 3 recombinations 0.28 eV (22%) too high. In rev-vdW-DF2, 29 differences between them of over 0.2 eV (0.87 on average) were 58% off, and 86% had the right sign. So rev-vdW-DF2 missed our pass mark (0.2 eV and 25%, with differences under 50% off and 85% right in sign). RPBE met it. Trends between faces are barely tested. No measured case had a halogen, a precursor or a large ligand, or was on Mo or a silicide.", "A random 162 steps were searched again on PET-MAD alone, about three times as hard and from another seed. In rev-vdW-DF2 its top was over 0.1 eV lower (about 14% of a typical barrier) in 24, and that much higher in 11. Only 10 of the lower ones were converged saddles that lead to the products, and those were at most 0.5 eV lower.", "As a test of the program alone, VASP made r²SCAN+rVV10 single points on the same structures for 1099 steps of smaller fragments without spin. Its barriers differed from our DFT code's by a mean 0.004 eV (0.6% of their mean size), and by at most 0.03."], "outcome": "The top is a saddle that was converged on DFT's forces, with a negative curvature along its mode. DFT relaxations from its two sides gave the structures before and after it. Those could stop at 0.05 eV/Å, so either may be a shelf and no true minimum.", "top_above_the_reactants_eV": {"rev-vdW-DF2": 0.75, "r²SCAN+rVV10": 0.77, "optB88-vdW": 0.8, "RPBE": 0.89, "range": "0.14 eV, 17% of their mean size (0.05 eV without RPBE)"}, "reaction_energy_eV": {"rev-vdW-DF2": -0.91, "r²SCAN+rVV10": -0.96, "optB88-vdW": -0.93, "RPBE": -0.69, "range": "0.27 eV, 31% of their mean size (0.05 eV without RPBE)", "signs": "agree"}, "rates": {"about": "By transition-state theory, at kT/h over the highest in free energy of the top and the two sides, with no tunnelling, diffusion or count of equivalent paths. Where two fragments meet, a constant is per site, and is to be multiplied by both coverages. The adsorbate's atoms vibrate harmonically on a rigid slab, with imaginary modes and those under 50 cm⁻¹ raised to that, which understates the entropy of what is loosely bound.", "°C": [200, 300, 400], "forward": {"rev-vdW-DF2_zero_point_change_to_the_top_eV": -0.17, "rev-vdW-DF2_prefactor_over_the_top_at_300_°C_per_s": "6.6e+12", "log10_rate_constant_per_s": {"rev-vdW-DF2": [6.6, 7.7, 8.5], "r²SCAN+rVV10": [6.4, 7.5, 8.4], "optB88-vdW": [6.1, 7.3, 8.2], "RPBE": [5.1, 6.5, 7.5], "range": [1.5, 1.2, 1.0], "range_without_RPBE": [0.5, 0.4, 0.3]}}, "backward": {"rev-vdW-DF2_zero_point_change_to_the_top_eV": -0.04, "rev-vdW-DF2_prefactor_over_the_top_at_300_°C_per_s": "8.7e+12", "log10_rate_constant_per_s": {"rev-vdW-DF2": [-4.4, -1.3, 0.8], "r²SCAN+rVV10": [-5.2, -2.0, 0.3], "optB88-vdW": [-5.1, -1.9, 0.3], "RPBE": [-3.5, -0.6, 1.5], "range": [1.7, 1.4, 1.2], "range_without_RPBE": [0.8, 0.7, 0.5]}}}, "in_rev-vdW-DF2": {"apart": {"(CH3)3CNH*": "N to 2 Ta", "(CH3)3CN*": "N to 3 Ta", "H*": "H to 2 Ta"}, "along_the_path": {"before": {"eV_against_the_top_on_the_structures_mesh": -0.54, "parting_N14–H15_Å": 1.04, "bonded": "N to 2 Ta"}, "top": {"eV_against_the_top_on_the_structures_mesh": 0.0, "parting_N14–H15_Å": 1.42, "bonded": "N to 2 Ta; H to 2 Ta"}, "after": {"eV_against_the_top_on_the_structures_mesh": -0.64, "parting_N14–H15_Å": 2.23, "bonded": "N to 2 Ta; H to 3 Ta"}}, "at_the_top": {"bonds_to_the_slab_Å": {"N14–Ta(s)": [2.02, 2.32], "H15–Ta(s)": [2.05, 2.18]}, "own_bonds_Å": {"C1–C5": 1.53, "C5–C6": 1.54, "C5–C10": 1.54, "C5–N14": 1.48}, "bader_charge_e": -1.0, "bader_charges_e": {"C1": 0.01, "C5": 0.36, "C6": 0.0, "C10": 0.01, "N14": -1.22}, "work_function_eV": {"clean": 4.28, "with_it": 3.85}, "d_band_centre_of_the_bonded_atoms_when_clean_eV": 0.94, "largest_move_of_a_slab_atom_Å": 0.1, "wavenumbers_cm-1": "1286i 55 70 76 150 201 252 260 300 304 351 375 469 491 574 770 892 898 931 948 1006 1012 1055 1163 1195 1202 1278 1329 1335 1363 1421 1428 1433 1445 1449 1461 2913 2922 2931 2981 2987 2994 2997 3005 3021", "structure_Å": "C1 0.00 0.00 2.40; H2 0.18 -0.07 3.48; H3 0.47 -0.86 1.90; H4 0.47 0.93 2.03; C5 -1.51 0.02 2.12; C6 -2.15 1.24 2.79; H7 -1.69 2.17 2.41; H8 -3.24 1.27 2.58; H9 -2.01 1.22 3.88; C10 -2.16 -1.26 2.67; H11 -1.68 -2.16 2.24; H12 -2.03 -1.31 3.76; H13 -3.24 -1.28 2.44; N14 -1.77 0.13 0.66; H15 -2.35 -1.07 0.18; Ta(s) -0.83 -0.90 -1.19; Ta(s) -2.10 1.75 -0.49; Ta(s) -4.25 -0.91 -0.86"}}, "run_times": ["a search for a fragment's poses with the learned potential PET-MAD (111 atoms): 601 s on 16 vCPUs (AMD EPYC).", "a search for a step's saddles with the learned potential PET-MAD (111 atoms): 669 s on 16 vCPUs (AMD EPYC).", "rev-vdW-DF2 search for a saddle and its ends in our DFT code, with the learned potential PET-MAD choosing the steps, 2 runs (111 atoms): 546 to 1,233 s each on 16 vCPUs (AMD EPYC).", "rev-vdW-DF2 relaxation of a slab in our DFT code (96 atoms): 72 s on 16 vCPUs (AMD EPYC).", "rev-vdW-DF2 single point on a slab in our DFT code, with a search for lower electronic states, 3 runs (96 to 111 atoms): 88 to 752 s each on 16 vCPUs (AMD EPYC, Intel Xeon).", "r²SCAN+rVV10 single point on a slab in our DFT code, with a search for lower electronic states, 2 runs (96 to 111 atoms): 280 to 498 s each on 16 vCPUs (AMD EPYC).", "optB88-vdW single point on a slab in our DFT code, with a search for lower electronic states, 2 runs (96 to 111 atoms): 127 to 234 s each on 16 vCPUs (AMD EPYC, Intel Xeon).", "RPBE single point on a slab in our DFT code, with a search for lower electronic states, 2 runs (96 to 111 atoms): 103 to 109 s each on 16 vCPUs (AMD EPYC, Intel Xeon).", "searches for saddles and their ends with a learned potential, and not DFT (111 atoms): 29 s on one shared H100.", "rev-vdW-DF2 force constants of an adsorbate by finite differences in our DFT code, 3 runs (111 atoms): 800 to 1,595 s each on 16 vCPUs (AMD EPYC, Intel Xeon)."]}